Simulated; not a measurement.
{"formula": "CaAl2(NH2)8", "space_group": "Pc", "property": "effective masses", "method": {"name": "r²SCAN+rVV10 without spin–orbit coupling or phonons, as the bare bands' conductivity masses, averaged over each edge's carriers at 300 K", "program": "The DFT code and BoltzTraP2 26.3.1", "known_error": "We have no test on bands as narrow as its holes', whose masses depend strongly on the functional, and whose real carriers often hop as small polarons, while in our tests the electrons' masses of 12 semiconductors were 8% off HSE06's."}, "notes": ["The layers lie in the ac plane.", "A carrier's mass is the harmonic mean over directions.", "The distance to the next band is the least at one k-point, among the states within 0.1 eV of the edge.", "The remaining notes are on the crystal's structure and ground state.", "The gap in r²SCAN+rVV10 is typically 20 to 30% too narrow, by our tests."], "structure": {"cell": {"a": 6.295, "b": 6.187, "c": 12.162, "beta": 90.59}, "sites": [["Ca", "2a", -0.0023, 0.1694, 0.0012], ["Al", "2a", 0.045, 0.0595, 0.258], ["Al", "2a", 0.5473, 0.424, 0.0393], ["N", "2a", 0.0274, 0.3304, 0.1951], ["N", "2a", 0.0716, 0.1328, 0.6401], ["N", "2a", 0.2591, 0.0326, 0.3637], ["N", "2a", 0.2859, 0.4434, 0.9652], ["N", "2a", 0.5627, 0.4174, 0.6679], ["N", "2a", 0.6103, 0.1385, 0.0772], ["N", "2a", 0.7757, 0.49, 0.4534], ["N", "2a", 0.8015, 0.0206, 0.8332], ["H", "2a", 0.1518, 0.4341, 0.1996], ["H", "2a", 0.1972, 0.4276, 0.4886], ["H", "2a", 0.2125, 0.2117, 0.6333], ["H", "2a", 0.2824, 0.4486, 0.8816], ["H", "2a", 0.3294, 0.1711, 0.3903], ["H", "2a", 0.378, 0.0743, 0.8508], ["H", "2a", 0.493, 0.47, 0.7377], ["H", "2a", 0.5174, 0.0235, 0.0415], ["H", "2a", 0.5548, 0.254, 0.6664], ["H", "2a", 0.614, 0.1063, 0.1592], ["H", "2a", 0.697, 0.0924, 0.3592], ["H", "2a", 0.7166, 0.1454, 0.8012], ["H", "2a", 0.765, 0.4839, 0.3702], ["H", "2a", 0.8503, 0.3518, 0.4767], ["H", "2a", 0.8929, 0.4206, 0.2016], ["H", "2a", 0.9585, 0.2503, 0.6408]], "relaxed_in": "r²SCAN+rVV10", "starting_structure": "a calculated one from the Open Quantum Materials Database"}, "values": {"electron_mass_mₑ": 0.49, "electron_masses_by_direction_mₑ": {"at 4° from [101]": 0.47, "at 31° from a": 0.48, "along b": 0.51}, "electron_mass_within_layers_mₑ": 0.48, "electron_density_of_states_mass_mₑ": 0.48, "effective_density_of_conduction_states_at_300_K_per_cm3": 8.4e+18, "conduction_bottom_at": "Γ", "distance_to_the_next_conduction_band_eV": 0.89, "hole_mass_mₑ": 3.9, "hole_masses_by_direction_mₑ": {"along a": 1.4, "along b": 31, "along c": 44}, "hole_mass_within_layers_mₑ": 2.7, "hole_density_of_states_mass_mₑ": 5.9, "effective_density_of_valence_states_at_300_K_per_cm3": 3.6e+20, "valence_top_at": "Γ", "distance_to_the_next_valence_band_eV": 0.0}, "ground_state": {"method": "r²SCAN+rVV10", "program": "dft", "energy_above_hull_meV_per_atom": 6, "magnetic_order": "none"}, "run_times": {"this_property": ["r²SCAN+rVV10 single point with band energies, 6 runs (54 atoms, 18 k-points): from 6 s (bands at 5 k-points) to 1.8 min (bands at 320 k-points) on 16 vCPUs, summing to 5.8 min.", "BoltzTraP2, band interpolation and Boltzmann transport (54 atoms, 9 bands, 489 irreducible k-points): 18 s on 4 vCPUs (AMD EPYC).", "Together these used 93 vCPU-minutes."]}}